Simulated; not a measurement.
{"formula": "LaPtAuIn2", "space_group": "P4/nmm", "property": "electric field gradients and quadrupole couplings", "method": {"name": "r²SCAN", "program": "dft", "known_error": "These runs use's own PAW data, which differ from the ground state's."}, "notes": ["The gradients are for atoms at rest. Vzz is the tensor's principal value of largest size. A coupling is the size of eQVzz/h, for the isotope's tabulated quadrupole moment Q (Stone, IAEA, INDC(NDS)-0833, 2021). A site's number counts its element's sites in the structure's order.", "Spin–orbit coupling is left out, which can move the gradients at and beside Pt, Au and In. In our tests it moved some heavy elements' by next to nothing, and Bi's in Bi₂Se₃ by over half.", "We haven't compared a gradient at Pt with measurement, so the known error doesn't cover it."], "caution": "Some of these results are doubtful; see the notes after them.", "structure": {"origin_choice": 2, "cell": {"a": 4.575, "c": 11.217}, "sites": [["La", "2c", 0.25, 0.25, 0.257], ["Pt", "2c", 0.25, 0.25, 0.6325], ["Au", "2a", 0.75, 0.25, 0], ["In", "2b", 0.75, 0.25, 0.5], ["In", "2c", 0.25, 0.25, 0.8651]], "relaxed_in": "r²SCAN", "starting_structure": "a calculated one from the Open Quantum Materials Database"}, "values": {"sites": {"La": {"Vzz_1e21_V_per_m2": 8.02, "asymmetry": 0.0, "isotope": "139La", "quadrupole_coupling_size_MHz": 39.9, "highest_NQR_line_MHz": 8.56}, "Pt": {"Vzz_1e21_V_per_m2": 0.59, "asymmetry": 0.0}, "Au": {"Vzz_1e21_V_per_m2": -5.5, "asymmetry": 0.0, "Vzz_axis": "along c", "isotope": "197Au", "quadrupole_coupling_size_MHz": 72.8, "highest_NQR_line_MHz": 36.4}, "In1": {"Vzz_1e21_V_per_m2": -3.14, "asymmetry": 0.0, "isotope": "115In", "quadrupole_coupling_size_MHz": 58.6, "highest_NQR_line_MHz": 9.76}, "In2": {"Vzz_1e21_V_per_m2": -5.28, "asymmetry": 0.0, "isotope": "115In", "quadrupole_coupling_size_MHz": 98.5, "highest_NQR_line_MHz": 16.4}}}, "ground_state": {"method": "r²SCAN", "program": "dft", "energy_above_hull_meV_per_atom": 41, "magnetic_order": "none"}, "notes_on_the_results": {"notes": ["By Löwdin's projections in the DFT code, Au's d orbitals hold 9.66 electrons, and dxy + dx²−y² − (dxz + dyz)/2 − dz² is +0.02, with z along the axis of Vzz. These counts move charge from anions to cations, so they compare only between sites with like neighbours, and to about 0.03 electron. A positive imbalance makes Vzz more positive, but uneven p orbitals, which aren't counted, often outweigh it.", "The gradient at Pt is what is left of large parts that cancel.", "The gradient at Au is less sure than the known error says. Those of linear gold(I) were 11 to 38% too small, and those of square-planar gold(III) up to 1.9 mm/s off, most of all where the measured one is near zero.", "At La, Pt, In1 and In2, a coarser mesh of k-points may change the gradient by up to a quarter, or by 0.04 × 10²¹ V/m² where it is small."]}, "run_times": {"this_property": ["r²SCAN single point with electric field gradients (10 atoms, 1,620 k-points): 56 s on 4 vCPUs (Intel Xeon).", "r²SCAN single point with electric field gradients on a coarser k-mesh as a check (10 atoms, 784 k-points): 44 s on 4 vCPUs (Intel Xeon).", "r²SCAN single point (10 atoms, 384 k-points): 39 s on 4 vCPUs (Intel Xeon).", "Together these used 9.3 vCPU-minutes."]}}